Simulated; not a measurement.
{"formula": "Cu2CdSnSe3S", "space_group": "Cm", "property": "piezoelectric response", "method": {"name": "r²SCAN, from the Berry phases and stresses of strained cells, the Born charges and the vibrations at Γ, at 0 K", "program": "dft", "known_error": "In our tests of r²SCAN on three crystals like wurtzite, d₃₃ was 2 to 20% from the measured one, and a soft crystal's coefficients, or those whose electrons' and atoms' parts largely cancel, can be much further off."}, "notes": ["The coefficients are the independent ones of one domain, in Voigt's notation, with x along a and y in the plane of a and b. e is for a held strain, and d for a free crystal.", "The values leave out spin–orbit coupling.", "The remaining notes are on the crystal's structure and ground state.", "r²SCAN puts Cu's and Ag's filled d levels too high, so such a compound's gap is typically 0.6 to 1.1 eV too narrow, and can close."], "caution": "Some of these results are doubtful; see the notes after them.", "values": {"largest_longitudinal_e_C_per_m2": null, "largest_longitudinal_d_pC_per_N": null, "largest_shear_d_pC_per_N": null, "size_of_hydrostatic_d_pC_per_N": null, "largest_longitudinal_g_mV_m_per_N": null, "largest_thickness_coupling_k2_percent": null, "largest_shear_thickness_coupling_k2_percent": null, "largest_clamped_film_e31f_C_per_m2": null, "largest_harvesting_figure_GPa": null, "e_C_per_m2": null, "d_pC_per_N": null}, "structure": {"cell": {"a": 8.172, "b": 8.185, "c": 6.962, "beta": 125.59}, "sites": [["Cu", "4b", 0, 0.2357, 0], ["Cd", "2a", 0.4854, 0, 0.4789], ["Sn", "2a", 0.9977, 0, 0.4849], ["Se", "2a", 0.6104, 0, 0.2018], ["Se", "4b", 0.1355, 0.2452, 0.7686], ["S", "2a", 0.0995, 0, 0.2129]], "relaxed_in": "r²SCAN", "starting_structure": "a calculated one from the Open Quantum Materials Database"}, "ground_state": {"method": "r²SCAN", "program": "dft", "energy_above_hull_meV_per_atom": 13, "magnetic_order": "none"}, "notes_on_the_results": {"notes": ["The numbers that follow are only as calculated, and are too unsure to count as results. In r²SCAN the gap is only 0.07 eV, under our limit of 0.1 eV, below which the response to a field may not be converged.", "Piezoelectric stress coefficients, with x along a and y in the plane of a and b: e₁₁ = 0.01, e₁₂ = 0.03, e₁₃ = 0.02, e₁₅ = −0.12, e₂₄ = 0.15, e₂₆ = 0.03, e₃₁ = −0.02, e₃₂ = 0.21, e₃₃ = 0.07 and e₃₅ = 0.01 C/m².", "Elastic constants, with the atoms free and no field: C₁₁ = 101, C₁₂ = 34.3, C₁₃ = 53.6, C₂₂ = 105, C₂₃ = 53.2, C₃₃ = 80.3, C₄₄ = 30.8, C₅₅ = 31.1, C₆₆ = 13.4, C₁₅ = −0.3, C₂₅ = 0.3, C₃₅ = −0.1 and C₄₆ = −0.2 GPa.", "The longitudinal e is largest in size along (x, y, z) = (0.07, 0.78, 0.62), at +0.21 C/m². Of that, −0.68 comes from the electrons with the atoms held, and +0.89 from the atoms' shifts.", "A plate's most nearly longitudinal thickness vibration has a coupling k² of up to 0.3%, with the plate's normal along (x, y, z) = (0.08, 0.77, 0.64). Along it, the static permittivity with the cell held is 17.5, and the stiffness against stretching is 105 GPa. A shear thickness vibration's k² is up to 0.5%, with the normal along b. Its motion is along (x, y, z) = (−0.01, 0.00, 1.00), with an e of 0.15 C/m² in size and a stiffness at zero field of 30.8 GPa. The static permittivity along that normal is 17.1.", "In a film that its substrate holds in the plane, the transverse coefficient e₃₁,f, which is the charge on its faces for a stretch in the plane, is up to 0.18 C/m² in size, with the film's normal along (x, y, z) = (0.79, 0.00, 0.61). With that normal, e₃₁,f is +0.18 C/m² for a stretch along (x, y, z) = (0.00, 1.00, 0.00), against +0.15 for one across that. Of the +0.18, −0.59 comes from the electrons with the atoms held, and +0.77 from the atoms' shifts. The harvesting figure e₃₁,f²/ε is up to 0.2 GPa, with the normal along (x, y, z) = (0.79, 0.00, 0.61), where the film's relative permittivity is 18.2.", "In size, the largest longitudinal d is 2.9 pC/N, along (x, y, z) = (0.13, 0.82, 0.55). The largest voltage coefficient g of a plate with electrodes on its faces, which is d over the free crystal's permittivity, both along its normal, is 18.5 mV m/N, along (x, y, z) = (0.13, 0.83, 0.55). The largest shear coefficient of any cut is 5.3 pC/N in size, with the field along b, and the shear in a plane that contains the field. The hydrostatic coefficient, which is the polarisation that an equal pressure on all sides gives, is 1.4 pC/N in size.", "The electrons' and the atoms' parts largely cancel, so e and the figures that follow from it are rough."]}, "run_times": {"this_property": ["r²SCAN DFPT Γ-point phonons, permittivity and Born charges with their ground state (8 atoms, 200 k-points, 7×7×7 k-mesh for the density and further k-points of its own for the field's response): 2.7 min on 16 vCPUs (AMD EPYC).", "r²SCAN single point with Berry-phase polarisation, 9 runs (8 atoms, 448 k-points): 46 to 96 s each on 16 vCPUs (AMD EPYC), summing to 10 min.", "Together these used 3.4 vCPU-hours."]}}